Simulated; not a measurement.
{"formula": "Rb2CaEuSb2", "space_group": "P-4m2", "property": "band gap", "method": {"name": "HSE06, without phonons or spin–orbit coupling", "program": "our DFT code", "known_error": "In our tests on three rock-salt chalcogenides of divalent europium, HSE06's gap was 1 to 1.5 eV narrower than the measured one, and we have no test on its other compounds."}, "notes": ["Whether the gap is direct is judged in the zone of the magnetic cell, which is twice as large as the crystal's primitive cell and folds its bands.", "With divalent europium this gap depends on the code: VASP's is usually about 0.3 eV narrower than our DFT code's.", "HSE06 with spin–orbit coupling isn't set up here for magnets.", "Spin–orbit coupling, which is left out, may change this gap.", "The remaining notes are on the crystal's structure and ground state.", "r²SCAN can make the volume of a compound of divalent Eu 5% too small.", "r²SCAN puts europium's filled 4f states too high, so the real gap may be much wider than r²SCAN's.", "The ground state's two gaps alone don't show whether spin–orbit coupling has inverted the bands.", "r²SCAN+rVV10 can choose the wrong magnetic order, or give one to a crystal that really has none."], "values": {"band_gap_eV": 1.91, "gap_type": "indirect", "least_direct_gap_eV": 1.98, "band_gap_with_spin_orbit_eV": null}, "structure": {"cell": {"a": 5.425, "c": 8.496}, "sites": [["Rb", "2g", 0, 0.5, 0.3666], ["Ca", "1a", 0, 0, 0], ["Eu", "1b", 0.5, 0.5, 0], ["Sb", "2g", 0, 0.5, 0.7996]], "relaxed_in": "r²SCAN+rVV10", "starting_structure": "a calculated one from the Open Quantum Materials Database"}, "ground_state": {"method": "r²SCAN+rVV10", "program": "our DFT code", "energy_above_hull_meV_per_atom": 13, "band_gap_eV": 0.51, "band_gap_with_spin_orbit_eV": 0.21, "magnetic_order": "antiferromagnetic"}, "run_times": {"this_property": ["Our DFT code, HSE06 single point with band energies (12 atoms, 16 k-points, bands at 3 k-points, spin-polarised): 30 s on 16 vCPUs (AMD EPYC)."]}}